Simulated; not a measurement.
{"formula": "CsInSnCl6", "space_group": "P312", "property": "Bader charges", "method": {"name": "r²SCAN+rVV10, with Bader's analysis of the density", "program": "our DFT code", "known_error": "In our tests on over 100 crystals, our DFT code's and VASP's mean charges of an element differed by 0.01 e in the median, and by about 0.3 e at most, in perchlorates, where our DFT code's match a calculation with all the electrons."}, "notes": ["A Bader charge is not an oxidation state: in a salt it's usually smaller, and in an alloy it also counts how the atoms share the space.", "Our own script averages the atoms' charges, and gives any maximum of the density on a bond between two like atoms of a non-metal or metalloid to those atoms.", "The values leave out spin–orbit coupling.", "The remaining notes are on the crystal's structure and ground state.", "The gap of a halide in r²SCAN+rVV10 is typically 25 to 35% too narrow, by our tests."], "values": {"mean_charges_e": {"Cs": 0.9, "In": 1.76, "Sn": 1.35, "Cl": -0.67}, "mean_basin_volumes_Å3": {"Cs": 39.4, "In": 13.6, "Sn": 22.8, "Cl": 34.3}}, "structure": {"cell": {"a": 7.057, "c": 7.396}, "sites": [["Cs", "1a", 0, 0, 0], ["In", "1d", "1/3", "2/3", 0.5], ["Sn", "1f", "2/3", "1/3", 0.5], ["Cl", "6l", 0.033, 0.3869, 0.299]], "relaxed_in": "r²SCAN+rVV10", "starting_structure": "a calculated one from the Alexandria database"}, "ground_state": {"method": "r²SCAN+rVV10", "program": "our DFT code", "energy_above_hull_meV_per_atom": 67, "magnetic_order": "none"}, "notes_on_the_results": {"notes": ["The basins leave out 12% of the cell, where the density is under 0.001 electrons per bohr³."]}, "run_times": {"this_property": ["Our DFT code, r²SCAN+rVV10 single point with Bader charges (9 atoms, 150 k-points): 53 s on 4 vCPUs (Intel Xeon)."]}}